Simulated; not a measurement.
{"title": "CH₃F breaking its C–F bond, on bare Ni(111)", "sort": "an etchant's dissociation", "process": "chemical etching, by neutral molecules or atoms in a vacuum, with no ions, light or solvent", "equation": "the surface + CH₃F(g) → CH₃ (on 3 Ni) + F (on 3 Ni)", "notation": "A star marks an atom that is bound to the rest of the solid, a dot a dangling bond, and (g) one molecule or atom in the gas.", "surface": "bare Ni(111).", "molecules": ["CH₃F, fluoromethane"], "series": [{"series": "A molecule breaks one of its bonds on a bare surface (the surface: bare Ni(111))", "what_changes": "the etchant", "here": "CH₃F"}, {"series": "A molecule breaks one of its bonds on a bare surface (the etchant: CH₃F)", "what_changes": "the surface and its site", "here": "bare Ni(111)"}], "method": {"slab": "The slab was cut from the bulk crystal, with 4 atomic layers. The lowest 2 are held at the bulk's places. For this record DFT relaxed all but the 32 held atoms of the slab's 64 (Ni₆₄), in a periodic cell of 9.80 by 9.80 Å at 120° (0.83 nm²) that is 22.5 Å high.", "dft": "Plane-wave PAW DFT, with a cutoff of 570 eV (around which the plane waves fade out), a 3×3 mesh of k-points shifted from Γ by 0.5 and 0.5 of a step, Gaussian smearing of 0.2 eV and a dipole correction. Each gas is one molecule in a box, at the same cutoff. Structures were converged on r²SCAN+rVV10's own forces, to 0.03 eV/Å unless a doubt says otherwise, by our optimiser, in which a learned potential only chooses the next point. Each energy is then a single point with a search for lower electronic states, magnetic ones included. That search keeps the metal's magnetic order.", "search": "Paths were searched with the potential PET-MAD (PET-MAD-S 1.6, learned from r²SCAN without spin), with D3(BJ) added. From 2 choices of reacting atoms it relaxed 290 poses with the bonds half made, tried to climb from 36 of them to saddles, and drove the bonds from 78 other starts, and found 3 paths, repeats included. The choices were of these sorts: with only F drawn to Ni; with F drawn to Ni and C to Ni. One of the lowest paths was then tried in DFT. Each saddle has a negative curvature in DFT, and was followed down on both sides. A lower path, or another reaction altogether, may exist. Any barrier between the gas and the path's start wasn't searched for in DFT. Beside those counts, a second search from 30 new starts, with another learned potential, offered DFT no further path. The lowest product was sought from poses of the whole gas, and then by 406 relaxations in another learned potential, with the fragments set down at random sites or as in like cases' products. DFT relaxed 4 of the forms that those searches gave. The times that are listed leave out those searches' runs on the potentials.", "zero_point_terms": "They are harmonic, from the vibrations of 7 atoms at and around the reacting bonds, with all the others held."}, "known_errors": ["This sort of step hasn't been checked against measurements. Where 17 saddles from the same search were set against experiments, mostly for small molecules on silicon and metals, r²SCAN+rVV10's energy from the gas was off by 0.38 eV on average (70% of their mean size), and too low in 16. In a related check of 14 measured bonds of H, O, Cl and I atoms to metals, r²SCAN+rVV10 overbound by a mean 12% (28% in the four with a halogen), where RPBE erred by 5%.", "In a random 44 steps with a whole barrier, a harder search from another seed moved that by a mean 0.04 eV (3%), and lowered no highest saddle by over 0.05 eV, but in two it found only a barrier 0.3 or 0.5 eV (5 or 48%) higher. Of eight with a partial or stray path, it lowered one by 1.05 eV (75% of those barriers' mean). Of 11 with no barrier, it gave a saddle in one. ", "Energies are electronic ones, extrapolated to no smearing, with no zero-point, thermal or entropy terms and no spin–orbit coupling. They hold for this slab and coverage, and the slab's size wasn't varied for this case."], "reacting_bonds": {"mechanism_searched": "One C–F bond parts. The halves were drawn towards open atoms of the surface, but are free to end anywhere, or to part further.", "site_and_mechanism": "with F drawn to Ni and C to Ni", "bonds_to_break": ["F69–C65"], "pairs_that_the_search_drew_together": ["Ni49–F69", "Ni50–C65"]}, "outcome": "One saddle was found on the path.", "values": [{"quantity": "barrier", "definition": "The energy of the saddle less that of the path's start.", "eV": {"r²SCAN+rVV10": 1.16, "rev-vdW-DF2": 1.19, "RPBE": 1.26}, "agreement": "The slab's 2 methods with dispersion span 0.03 eV, or 3% of r²SCAN+rVV10's value.", "zero_point_term_to_add_eV": {"r²SCAN+rVV10": -0.13}}, {"quantity": "saddle's energy from the gas", "definition": "The energy of the saddle less that of the reactants apart. It's negative where the saddle lies below the gas's level.", "eV": {"r²SCAN+rVV10": 0.82, "rev-vdW-DF2": 1.01, "RPBE": 1.51}, "zero_point_term_to_add_eV": {"r²SCAN+rVV10": -0.1}}, {"quantity": "reverse barrier", "definition": "The energy of the saddle less that of the path's end.", "eV": {"r²SCAN+rVV10": 2.46, "rev-vdW-DF2": 1.99, "RPBE": 1.67}, "agreement": "The slab's 2 methods with dispersion span 0.47 eV, or 19% of r²SCAN+rVV10's value.", "zero_point_term_to_add_eV": {"r²SCAN+rVV10": 0.0}}, {"quantity": "largest rise", "definition": "Each method's own largest rise from one state to a later one, between the reactants and the products, among the states that it calculated. In r²SCAN+rVV10 it's from the path's start to the saddle.", "eV": {"r²SCAN+rVV10": 1.16, "rev-vdW-DF2": 1.19, "RPBE": 1.51}, "agreement": "The slab's 2 methods with dispersion span 0.03 eV, or 3% of r²SCAN+rVV10's value.", "zero_point_term_to_add_eV": {"r²SCAN+rVV10": -0.13}}, {"quantity": "adsorption energy", "definition": "The energy of the path's start less that of the reactants apart. It's negative where the gas binds, before it reacts. Only places near the reacting sites were searched.", "eV": {"r²SCAN+rVV10": -0.34, "rev-vdW-DF2": -0.18, "RPBE": 0.25}, "zero_point_term_to_add_eV": {"r²SCAN+rVV10": 0.03}}, {"quantity": "reaction energy", "definition": "The energy of the path's end less that of the reactants apart. It's negative where the step releases energy. The product is the minimum in which this path ends, and may not be the lowest.", "eV": {"r²SCAN+rVV10": -1.64, "rev-vdW-DF2": -0.98, "RPBE": -0.16}, "zero_point_term_to_add_eV": {"r²SCAN+rVV10": -0.1}}], "rate_constants": {"about": "log₁₀ of rates in s⁻¹ over one saddle at one site, by harmonic transition-state theory. Each takes its method's energies, and r²SCAN+rVV10's quantum vibrations of the atoms that the zero-point terms cover, with those under 50 cm⁻¹ raised to that. The spread is that of the methods with dispersion. It isn't the whole error, since tunnelling, other paths, anharmonic motion and the other atoms' entropy are left out. None is given where a barrier is too low for the theory, or from a molecule that the method binds by under 3kT. They haven't been checked against measurements, and aren't rates of growth or etching.", "tables": [{"of": "From the gas over the saddle. It's for a free site and an ideal gas at 1 Torr, and holds while adsorbed molecules mostly desorb again. None is given where they would mostly fill the site.", "rates": [{"celsius": 25, "log10_per_second": {"r²SCAN+rVV10": -9.5, "rev-vdW-DF2": -12.7, "RPBE": -21.3}, "spread_in_decades": 3.2}, {"celsius": 250, "log10_per_second": {"r²SCAN+rVV10": -3.8, "rev-vdW-DF2": -5.6, "RPBE": -10.5}, "spread_in_decades": 1.8}, {"celsius": 600, "log10_per_second": {"r²SCAN+rVV10": -0.4, "rev-vdW-DF2": -1.5, "RPBE": -4.4}, "spread_in_decades": 1.1}]}, {"of": "From the path's start over the saddle. The molecule can desorb instead, so this doesn't rank gases by how readily they react.", "rates": [{"celsius": 25, "log10_per_second": {"r²SCAN+rVV10": -4.5, "rev-vdW-DF2": -4.9, "RPBE": null}, "spread_in_decades": 0.4}, {"celsius": 250, "log10_per_second": {"r²SCAN+rVV10": 3.3, "rev-vdW-DF2": 3.0, "RPBE": null}, "spread_in_decades": 0.3}, {"celsius": 600, "log10_per_second": {"r²SCAN+rVV10": 7.5, "rev-vdW-DF2": null, "RPBE": null}}]}, {"of": "Backwards from the path's end over the saddle.", "rates": [{"celsius": 25, "log10_per_second": {"r²SCAN+rVV10": -27.4, "rev-vdW-DF2": -19.4, "RPBE": -14.0}, "spread_in_decades": 8.0}, {"celsius": 250, "log10_per_second": {"r²SCAN+rVV10": -9.1, "rev-vdW-DF2": -4.6, "RPBE": -1.5}, "spread_in_decades": 4.5}, {"celsius": 600, "log10_per_second": {"r²SCAN+rVV10": 0.6, "rev-vdW-DF2": 3.3, "RPBE": 5.2}, "spread_in_decades": 2.7}]}]}, "notes": ["A separate search over sites and conformers found no product of this equation alone that lies more than 0.05 eV below this path's."], "states": {"about": "All of these are r²SCAN+rVV10's, unless a key names another method. An atom's number is its place in the cell, and a bonded neighbour is any atom within about 1.3 times the sum of the covalent radii, which at a saddle can be a mere contact. Energies count from the surface before the step, with any arriving gas far away. An imaginary wavenumber is from DFT's curvature along a direction that the optimiser's model gave, so its size is a lower limit. Stiff vibrations are the harmonic ones above 1300 cm⁻¹, of the atoms around the reacting bonds alone. Atoms' moments are Hirshfeld's. Where a molecule has no bound empty level, its LUMO is a state of its box. A d band's centre is taken from 10 eV below the Fermi level to 5 eV above. The dipole is the whole cell's, and is positive where its positive end is on top.", "in_order": [{"state": "the surface before the step", "is": "a minimum", "bonded_neighbours_Å": {"Ni49": "9 Ni at 2.44 to 2.45", "Ni50": "9 Ni at 2.44 to 2.45"}, "bader_charges_e": {"Ni49": -0.03, "Ni50": -0.03}, "moments_muB": {"cell": 50.64, "Ni49": 0.81, "Ni50": 0.81}, "work_function_eV": 4.99, "d_band_centres_from_the_fermi_level_eV": {"Ni49": -1.93, "Ni50": -1.93}, "cell's_moment_by_method_muB": {"r²SCAN+rVV10": 50.6, "rev-vdW-DF2": 41.1, "RPBE": 41.9}, "dipole_e_Å": 0.0}, {"state": "the arriving gas", "is": "a molecule of CH₃F", "lengths_Å": {"F69–C65": 1.39}, "stiff_vibrations_per_cm": [1481, 1491, 1491, 3025, 3110, 3112], "bonded_neighbours_Å": {"C65": "H67 1.09, H68 1.09, H66 1.09, F69 1.39", "F69": "C65 1.39"}, "bader_charges_e": {"C65": 0.62, "F69": -0.67}, "homo_lumo_gap_eV": {"r²SCAN+rVV10": 8.36}}, {"state": "the path's start", "is": "a minimum", "energy_eV": -0.34, "lengths_Å": {"F69–C65": 1.41, "Ni49–F69": 3.37, "Ni50–C65": 3.25}, "stiff_vibrations_per_cm": [1461, 1473, 1476, 3027, 3114, 3141], "bonded_neighbours_Å": {"Ni49": "9 Ni at 2.43 to 2.46", "Ni50": "9 Ni at 2.46 to 2.48", "C65": "H68 1.09, H66 1.09, H67 1.09, F69 1.41", "F69": "C65 1.41"}, "bader_charges_e": {"Ni49": -0.03, "Ni50": 0.13, "C65": 0.54, "F69": -0.69, "sum over the atoms from the gas": -0.03}, "moments_muB": {"cell": 50.57, "Ni49": 0.81, "Ni50": 0.88, "C65": 0.0, "F69": 0.01}, "work_function_eV": 4.23, "dipole_e_Å": 0.35}, {"state": "the saddle", "is": "a saddle", "energy_eV": 0.82, "lengths_Å": {"F69–C65": 1.93, "Ni49–F69": 2.21, "Ni50–C65": 3.53}, "imaginary_wavenumber_per_cm": 535, "stiff_vibrations_per_cm": [1413, 1416, 3117, 3290, 3297], "bonded_neighbours_Å": {"Ni49": "F69 2.21, 9 Ni at 2.41 to 2.50", "Ni50": "F69 2.11, 9 Ni at 2.40 to 2.50", "C65": "H68 1.08, H66 1.08, H67 1.08", "F69": "Ni50 2.11, Ni54 2.15, Ni49 2.21"}, "bader_charges_e": {"Ni49": 0.11, "Ni50": 0.14, "C65": 0.09, "F69": -0.66, "sum over the atoms from the gas": -0.36}, "moments_muB": {"cell": 50.1, "Ni49": 0.81, "Ni50": 0.84, "C65": -0.37, "F69": 0.04}, "work_function_eV": 4.28, "dipole_e_Å": 0.33, "other_bonds_since_the_reactants": "Ni54–F69 formed"}, {"state": "the path's end", "is": "a minimum", "energy_eV": -1.64, "lengths_Å": {"F69–C65": 3.69, "Ni49–F69": 2.04, "Ni50–C65": 3.23}, "stiff_vibrations_per_cm": [1344, 1357, 2838, 2887, 2915], "bonded_neighbours_Å": {"Ni49": "F69 2.04, 9 Ni at 2.40 to 2.52", "Ni50": "F69 2.02, 9 Ni at 2.40 to 2.53", "C65": "H67 1.11, H66 1.11, H68 1.11, Ni55 2.10, Ni51 2.10, Ni56 2.12", "F69": "Ni50 2.02, Ni54 2.03, Ni49 2.04"}, "bader_charges_e": {"Ni49": 0.19, "Ni50": 0.2, "C65": -0.43, "F69": -0.7, "sum over the atoms from the gas": -1.02}, "moments_muB": {"cell": 50.18, "Ni49": 0.86, "Ni50": 0.86, "C65": 0.01, "F69": 0.07}, "work_function_eV": 4.75, "dipole_e_Å": 0.11, "other_bonds_since_the_reactants": "Ni50–F69, Ni51–C65, Ni54–F69, Ni55–C65 and Ni56–C65 formed"}]}, "structures": {"about": "Positions in Å of the reacting groups and the atoms that hold them, with the vacuum along +z. The minima and saddles are r²SCAN+rVV10's. The slab is periodic in its plane, so two bonded atoms may be printed a cell apart.", "the path's start": "Ni49 0.02 5.64 11.97; Ni50 -1.22 7.78 12.05; Ni51 -2.45 9.91 11.96; Ni54 1.25 7.78 11.97; Ni55 0.01 9.91 11.97; Ni56 -1.22 12.02 11.98; C65 -2.03 8.53 15.10; H66 -3.04 8.17 14.91; H67 -1.93 9.57 14.79; H68 -1.75 8.40 16.15; F69 -1.13 7.76 14.34", "the saddle": "Ni49 0.01 5.62 12.00; Ni50 -1.24 7.79 12.00; Ni51 -2.45 9.91 11.98; Ni54 1.26 7.79 12.00; Ni55 0.01 9.93 11.96; Ni56 -1.22 12.02 11.98; C65 -0.40 7.65 15.42; H66 -1.40 7.24 15.46; H67 -0.28 8.71 15.29; H68 0.41 7.09 15.87; F69 -0.02 7.14 13.60", "the path's end": "Ni49 0.01 5.62 12.02; Ni50 -1.26 7.77 12.00; Ni51 -2.44 9.91 12.03; Ni54 1.27 7.80 12.02; Ni55 0.00 9.95 12.01; Ni56 -1.22 12.01 12.04; C65 -1.21 10.58 13.60; H66 -2.10 10.06 14.02; H67 -1.20 11.58 14.06; H68 -0.33 10.04 14.00; F69 0.00 7.09 13.43"}, "run_times": ["search for the step's paths with the learned potential PET-MAD and D3(BJ), 2 runs (69 atoms): 4,093 to 10,047 s each on 16 vCPUs (AMD EPYC).", "starts for a second search with the learned potential PET-MAD and D3(BJ), 2 runs (69 atoms): 171 to 269 s each on 8 vCPUs (AMD EPYC).", "searches for saddles and their ends with a learned potential, and not DFT, 2 runs (69 atoms): 51 to 117 s each on one shared H100.", "search for the lowest product with the learned potential PET-MAD and D3(BJ) (69 atoms): 331 s on 16 vCPUs (AMD EPYC).", "r²SCAN+rVV10 relaxation, with the learned potential PET-MAD choosing the steps, 9 runs (64 to 69 atoms): 418 to 1,301 s each on 16 vCPUs (AMD EPYC, AMD EPYC 9755, Intel Xeon, Intel Xeon 6975P-C).", "r²SCAN+rVV10 single point, with a search for lower electronic states, 12 runs (64 to 69 atoms): 414 to 1,018 s each on 16 vCPUs (AMD EPYC, AMD EPYC 9755, Intel Xeon, Intel Xeon 6975P-C).", "r²SCAN+rVV10 relaxation of a molecule in the DFT code, with the learned potential PET-MAD choosing the steps (5 atoms): 12 s on 8 vCPUs (AMD EPYC).", "r²SCAN+rVV10 single point of a molecule in the DFT code, with a search for lower electronic states (5 atoms): 22 s on 8 vCPUs (AMD EPYC).", "rev-vdW-DF2 single point of a molecule in the DFT code, with a search for lower electronic states (5 atoms): 15 s on 8 vCPUs (AMD EPYC).", "RPBE single point of a molecule in the DFT code, with a search for lower electronic states (5 atoms): 9 s on 8 vCPUs (AMD EPYC).", "rev-vdW-DF2 single point, with a search for lower electronic states, 3 runs (64 to 69 atoms): 123 to 382 s each on 16 vCPUs (AMD EPYC, Intel Xeon).", "RPBE single point, with a search for lower electronic states, 3 runs (64 to 69 atoms): 116 to 218 s each on 16 vCPUs (AMD EPYC, Intel Xeon).", "r²SCAN+rVV10 force constants by finite differences in the DFT code, 6 runs (64 to 69 atoms): 612 to 6,772 s each on 16 vCPUs (AMD EPYC, AMD EPYC 9755, Intel Xeon, Intel Xeon Platinum 8259CL).", "r²SCAN+rVV10 force constants by finite differences in the DFT code (5 atoms): 70 s on 8 vCPUs (AMD EPYC).", "r²SCAN+rVV10 search for saddles and their ends in the DFT code, with the learned potential PET-MAD choosing the steps (69 atoms): 8,357 s on 16 vCPUs (AMD EPYC 9755).", "rev-vdW-DF2 single points on 3 structures in the DFT code, with a search for lower electronic states (69 atoms): 812 s on 16 vCPUs (AMD EPYC 9755).", "RPBE single points on 3 structures in the DFT code, with a search for lower electronic states (69 atoms): 847 s on 16 vCPUs (AMD EPYC 9755)."]}